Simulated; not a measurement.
{"formula": "C16H15BrN2O2", "space_group": "Cc", "property": "relaxed structure and formation energy", "method": {"name": "r²SCAN+rVV10", "program": "dft", "known_error": "On molecular and organic crystals with hydrogen in our tests, none with a Hubbard U, it put 14 formation energies 0.1 eV per atom below their measured enthalpies, and made volumes 5% too small, on average. Its competing phases and elements may have used any of our builds. Put on one zero, their energies agreed within 0.13 meV per atom in nine of ten, but about one magnetic run in fifty ended in another state."}, "notes": ["The hull is built from a list of measured and predicted phases of these elements, in the same method. Most of those were relaxed by a learned potential and then loosely by DFT, which in a few left the potential's cell as it was.", "The formation energy leaves out zero-point energy, which matters with so much hydrogen, and in our tests those of compounds rich in N–H bonds lay 0.06 to 0.19 eV per atom below their measured enthalpies.", "The cohesive energy is relative to free atoms, and not to free molecules.", "An organic compound can lie far above the hull and still keep, since its bonds change only over high barriers.", "The groups are judged by their atoms' distances, and leave out bonds to metals.", "A label such as C1 counts that element's sites, in the structure's order.", "The formation energy is relative to graphite, H₂ molecules, O₂ molecules, N₂ molecules and solid Br₂.", "Our list of phases has no other structure of this formula, so none was compared."], "caution": "Some of these results are doubtful; see the notes after them.", "structure": {"cell": {"a": 4.302, "b": 24.307, "c": 12.995, "beta": 97.42}, "sites": [["C", "4a", 0, 0.0015, 0], ["C", "4a", -0.0328, 0.349, 0.6636], ["C", "4a", -0.001, 0.0961, 0.9252], ["C", "4a", 0.1477, 0.462, 0.6528], ["C", "4a", 0.1436, 0.3688, 0.5833], ["C", "4a", 0.1918, 0.1306, 0.3126], ["C", "4a", 0.2406, 0.4836, 0.1505], ["C", "4a", 0.2317, 0.4244, 0.5784], ["C", "4a", 0.2291, 0.3319, 0.5104], ["C", "4a", 0.225, 0.1757, 0.4888], ["C", "4a", 0.4174, 0.4656, 0.0744], ["C", "4a", 0.4104, 0.4429, 0.5001], ["C", "4a", 0.3987, 0.3491, 0.4333], ["C", "4a", 0.4034, 0.1467, 0.4109], ["C", "4a", 0.4345, 0.1916, 0.5876], ["C", "4a", 0.4632, 0.0565, 0.2336], ["H", "4a", 0.0208, 0.3901, 0.9456], ["H", "4a", 0.039, 0.3449, 0.1276], ["H", "4a", 0.0854, 0.3257, 0.8895], ["H", "4a", 0.0317, 0.0977, 0.328], ["H", "4a", 0.139, 0.0139, 0.4422], ["H", "4a", 0.127, 0.2817, 0.0715], ["H", "4a", 0.0325, 0.1497, 0.5075], ["H", "4a", 0.0589, 0.1662, 0.2806], ["H", "4a", 0.1118, 0.2122, 0.4514], ["H", "4a", 0.1771, 0.4556, 0.2093], ["H", "4a", 0.1592, 0.2894, 0.5154], ["H", "4a", 0.2469, 0.0423, 0.8405], ["H", "4a", 0.2338, 0.1108, 0.8033], ["H", "4a", 0.3046, 0.2137, 0.6414], ["H", "4a", 0.4941, 0.4231, 0.0742], ["O", "4a", 0.3902, 0.0256, 0.3019], ["O", "4a", 0.3989, 0.1994, 0.1747], ["N", "4a", 0.1702, 0.0811, 0.8506], ["N", "4a", 0.3733, 0.1111, 0.2319], ["Br", "4a", -0.0052, 0.2035, 0.8341]], "relaxed_in": "r²SCAN+rVV10", "before_relaxation": {"source": "a measured one from the Crystallography Open Database", "space_group": "Cc", "cell": {"a": 4.514, "b": 24.87, "c": 13.054, "beta": 97.41}, "sites": [["C", "4a", 0, 0.0016, 0], ["C", "4a", 0.004, 0.3486, 0.6588], ["C", "4a", 0.021, 0.0947, 0.925], ["C", "4a", 0.168, 0.4605, 0.6499], ["C", "4a", 0.179, 0.369, 0.5783], ["C", "4a", 0.243, 0.1346, 0.3092], ["C", "4a", 0.249, 0.4861, 0.1483], ["C", "4a", 0.256, 0.4244, 0.5757], ["C", "4a", 0.274, 0.3342, 0.5087], ["C", "4a", 0.278, 0.1743, 0.4891], ["C", "4a", 0.416, 0.4676, 0.0735], ["C", "4a", 0.428, 0.4433, 0.4985], ["C", "4a", 0.434, 0.3528, 0.432], ["C", "4a", 0.441, 0.1478, 0.4059], ["C", "4a", 0.464, 0.1882, 0.5851], ["C", "4a", 0.485, 0.0592, 0.2284], ["H", "4a", 0.037, 0.3845, 0.9332], ["H", "4a", 0.059, 0.3436, 0.1157], ["H", "4a", 0.093, 0.3281, 0.8891], ["H", "4a", 0.101, 0.1079, 0.324], ["H", "4a", 0.111, 0.0125, 0.4481], ["H", "4a", 0.115, 0.2866, 0.0709], ["H", "4a", 0.125, 0.15, 0.5053], ["H", "4a", 0.134, 0.1662, 0.2841], ["H", "4a", 0.18, 0.2063, 0.4611], ["H", "4a", 0.185, 0.4616, 0.1978], ["H", "4a", 0.231, 0.2965, 0.5134], ["H", "4a", 0.239, 0.0426, 0.8485], ["H", "4a", 0.246, 0.101, 0.8056], ["H", "4a", 0.342, 0.204, 0.6321], ["H", "4a", 0.474, 0.4304, 0.0736], ["O", "4a", 0.402, 0.0297, 0.2946], ["O", "4a", 0.4467, 0.1988, 0.1679], ["N", "4a", 0.1879, 0.0775, 0.8514], ["N", "4a", 0.4148, 0.1139, 0.228], ["Br", "4a", 0.043, 0.1985, 0.8343]]}}, "values": {"formation_energy_eV_per_atom": -0.181, "energy_above_hull_meV_per_atom": 175, "cohesive_energy_eV_per_atom": 5.05, "band_gap_eV": 1.57, "gap_is_direct": true, "least_direct_gap_eV": 1.57, "density_g_per_cm3": 1.71, "volume_Å3_per_atom": 9.36, "magnetic_order": "none", "covalent_groups_of_non_metals_per_formula_unit": {"C16H15BrN2O2": 1}, "dimensions_of_bonding": 0, "is_polar": true, "nearest_neighbours_Å": {"H–N": 1.01, "C–H": 1.08, "C–O": 1.23, "C–N": 1.34, "C–C": 1.38, "C–Br": 1.9}, "neighbours": {"C1, C7, C9 and C11": "1 H at 1.08 Å and 2 C at 1.38 to 1.41 Å (C–C–C 120 to 121°)", "C2 and C16": "1 O at 1.23 Å, 1 N at 1.38 to 1.41 Å and 1 C at 1.45 to 1.47 Å", "C3": "1 N at 1.34 Å and 2 C at 1.41 and 1.44 Å", "C4, C5, C8 and C12": "3 C at 1.38 to 1.47 Å", "C6": "2 H at 1.09 Å (110° apart), 1 N at 1.46 Å and 1 C at 1.52 Å (N–C–C 112°)", "C10 and C14": "2 H at 1.09 to 1.10 Å (105 to 107° apart) and 2 C at 1.52 Å (C–C–C 112 to 113°)", "C13": "2 C at 1.38 and 1.41 Å (123° apart) and 1 Br at 1.90 Å", "C15": "3 H (2 at 1.09 and 1 at 1.10 Å) and 1 C at 1.52 Å", "H1, H2, H3, H4, H5, H6, H7, H8, H9, H10, H11, H14 and H15": "1 C at 1.08 to 1.10 Å", "H12": "1 N at 1.01 Å, facing 1 O at 1.85 Å (N–H···O 172°)", "H13": "1 N at 1.01 Å, facing 1 Br at 2.53 Å (N–H···Br 113°)", "O1 and O2": "1 C at 1.23 Å", "N1": "2 H at 1.01 Å (118° apart) and 1 C at 1.34 Å", "N2": "3 C (1 at 1.38, 1 at 1.41 and 1 at 1.46 Å)", "Br": "1 C at 1.90 Å"}, "lowest_mixture_of_other_formulas": [{"formula": "C", "share_of_atoms": 0.417}, {"formula": "NH3·H2O", "space_group": "Pbca", "share_of_atoms": 0.194, "formation_energy_eV_per_atom": -0.675}, {"formula": "NH4Br", "space_group": "P-43m", "share_of_atoms": 0.167, "formation_energy_eV_per_atom": -0.6, "structure_is_from": "the Materials Project"}, {"formula": "CH4", "space_group": "I-43m", "share_of_atoms": 0.139, "formation_energy_eV_per_atom": -0.258, "structure_is_from": "the Materials Project"}, {"formula": "H2O", "space_group": "R-3", "share_of_atoms": 0.083, "formation_energy_eV_per_atom": -1.067, "structure_is_from": "the Materials Project"}], "energy_above_that_mixture_meV_per_atom": 175}, "measured": ["Measured at 288 K: a = 4.514 Å, b = 24.870 Å, c = 13.054 Å and β = 97.41° (Baughman et al., Acta Crystallographica C, 1995; COD 2003533). The relaxed volume is 7.3% smaller. In the measured cell, the relaxed fractional coordinates put every atom but H within 0.16 Å of its measured place, and every H within 0.32 Å. A measured place of H is often rough, above all where it was found with X-rays, which hardly see H and put it too near the atom that it is bonded to."], "notes_on_the_results": {"notes": ["DFT reaches this structure both by itself and after a learned potential has taken the relaxation's first steps. No distortion of lower symmetry was looked for, except any that an order of spins or orbitals brings, so the crystal may be unstable against one.", "Its volume ends 7% smaller than in the measured structure from which it began. The calculation leaves out thermal and zero-point expansion.", "The strongest bonds, judged by their lengths, form separate C₁₆H₁₅O₂N₂Br groups, and the shortest contact between those is H–O at 1.85 Å. Between atoms other than H it is O–N at 2.86 Å.", "No moments survive from a start with parallel spins.", "The band gap is direct, at the zone-boundary point k = (0.5, 0.5, 0). Here k is in the reciprocal axes of the conventional cell.", "In our tests on crystals of molecules, so narrow a gap in r²SCAN+rVV10 was typically 25 to 40% narrower than HSE06's, which may itself be too narrow."]}, "run_times": {"relaxation_and_ground_state": ["The learned potential PET-MAD, first guess at the structure, which DFT may not use (72 atoms): 46 s on 4 vCPUs (AMD EPYC).", "r²SCAN+rVV10 single point, 2 runs (72 atoms, 15 k-points, spin-polarised): 15 to 17 s each on 16 vCPUs (AMD EPYC).", "r²SCAN+rVV10 relaxation, 4 runs (72 atoms): from 11 s (20 k-points, 2 steps) to 60 s (81 k-points, 2 steps) on 16 vCPUs, summing to 2.6 min.", "r²SCAN+rVV10 single point with band energies, 3 runs (72 atoms, 20 k-points): from 25 s (bands at 43 k-points) to 39 s (bands at 68 k-points) on 16 vCPUs (AMD EPYC), summing to 93 s.", "Together these used 78 vCPU-minutes."]}}